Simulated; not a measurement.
{"formula": "Ca3Cu4Ge4", "space_group": "Immm", "property": "optical response and colour of a metal", "method": {"name": "r²SCAN", "program": "dft", "known_error": "In our tests on 21 metals, its reflectance near 633 nm missed the measured one by 4 percentage points in the median, but by 19 to 28 in copper, TiN and AuAl₂, and in an earlier test by 38 in VN."}, "notes": ["The spectrum is that of independent particles, without local fields or spin–orbit coupling. The free electrons' damping isn't calculated, but taken as 0.1 eV. The transitions between bands are smeared by 0.1 eV, and their lifetimes, which would smooth peaks and dips, are left out.", "A reflectance is a flat surface's at normal incidence, and the colour is that of its mirror reflection in daylight. They and ε are means over polarisations. The film is free-standing and has that mean ε, and the sunlight is AM1.5G. The sphere is far smaller than the wavelength, and a value for a range is a mean over photon energy.", "r²SCAN puts the filled d bands of Cu too high, so any transitions from them begin too low, in a true metal by some tenths of an eV.", "The lowest plasmon is taken as the first energy at which ε₁ rises through zero with an ε₂ under 2, or under 5 if that zero is sharp. The strongest peak of energy loss can lie far higher. Over 8 eV ε₁ often grazes zero, so the plasmon can be many eV wide, and another zero could have counted. Its energy hasn't been tested against measurement."], "values": {"unscreened_plasma_energy_of_free_electrons_eV": 4.47, "least_unscreened_plasma_energy_over_polarisations_eV": 3.88, "polarisation_of_plasmon_and_onset": "along a", "lowest_plasmon_eV": 14.07, "interband_onset_eV": null, "reflectance_percent": {"450 nm": 40, "550 nm": 46, "633 nm": 48, "650 nm": 48}, "permittivity_at_633_nm": {"ε1": -3.1, "ε2": 9.3}, "interband_ε2": {"0.5 eV": 53, "0.75 eV": 33, "1 eV": 26, "1.25 eV": 18, "1.5 eV": 12, "2 eV": 8.8, "3 eV": 8.7, "5 eV": 7.1}, "plasmonic_quality_−ε1/ε2_at_633_nm": 0.34, "colour_CIELAB": {"L*": 73, "a*": 1, "b*": 7, "C*": 7}, "sunlight_absorbed_by_an_opaque_piece_percent": 43, "daylight_through_a_10_nm_film_percent": 47, "width_of_hyperbolic_range_eV": 0.0, "absorption_of_a_small_sphere_in_water_um2_per_um3": {"400 to 700 nm": 23, "700 to 1350 nm": 10}, "mean_interband_ε2_from_800_to_2500_nm": 26}, "structure": {"cell": {"a": 4.163, "b": 4.166, "c": 24.128}, "sites": [["Ca", "2a", 0, 0, 0], ["Ca", "4j", 0.5, 0, 0.1506], ["Cu", "4i", 0, 0, 0.2498], ["Cu", "4j", 0.5, 0, 0.4026], ["Ge", "4i", 0, 0, 0.4489], ["Ge", "4j", 0.5, 0, 0.3038]], "relaxed_in": "r²SCAN", "starting_structure": "a calculated one from the Alexandria database"}, "ground_state": {"method": "r²SCAN", "program": "dft", "energy_above_hull_meV_per_atom": 7, "magnetic_order": "none"}, "notes_on_the_results": {"notes": ["The free electrons' plasma energy is 4.47 eV (4.9 along a, 4.5 along b and 3.9 along c). The plasmon is given for light polarised along a, where the crystal conducts best. That polarisation's ε₁ first rises through zero at 2.27 eV, but with an ε₂ of 9.0 that is too damped to count as a plasmon. The lowest zero that is sharp, or has little loss, is the plasmon at 14.07 eV.", "Up to 8 eV, the mean ε₂ of the transitions between bands has a local peak of 9.4 at 2.8 eV. For light polarised along a, the ε₂ of the transitions between bands is already over 1 at 0.3 eV, the lowest energy that is looked at, so no onset is given. A clear window, in which it stays under 1 just above the plasmon, is looked for only where the plasmon lies under 5 eV.", "At 633 nm, by axis, ε is −2.5 + 11i along a, 4.9 + 5.4i along b and −12 + 11i along c. Depending on the polarisation, it reflects 49% along a, 25% along b and 71% along c, a contrast of 45 points by the unrounded values.", "Between 0.5 and 5 eV, a small sphere of it in water absorbs with its most prominent peak at 1.53 eV, where its cross-section for each volume is 15 μm² per μm³ and ε is −0.93 + 5.0i for the polarisation that absorbs most. By 5 eV that cross-section has risen further, to 68. The sphere's plasmon needs ε₁ near −3.5 and a small ε₂.", "From 1.61 eV to 3.04 eV, ε₁ is negative for one polarisation and positive for another, and that is the widest of several such stretches. But to count as hyperbolic it has to be larger in size than ε₂ in both, and no such range is 0.05 eV wide. Within that stretch it comes nearest at 2.44 eV, where ε is 1.5 + 8.4i along a, 6.5 + 7.0i along b and −5.7 + 6.1i along c."]}, "run_times": {"this_property": ["r²SCAN single point with independent-particle optics (11 atoms, 288 k-points, 160 bands, k·p interpolation between the k-points): 3.2 min on 4 vCPUs (AMD EPYC)."]}}